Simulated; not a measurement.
{"property": "adsorption energy", "adsorbate": "MoOCl4", "adsorbate_name": "tetrachlorooxomolybdenum", "adsorbate_formula": "Cl4MoO", "surface": "dried amorphous SiO₂, with strained, exposed Si and 1.4 free OH per nm²", "series": ["Adsorption of compounds of Mo on dried amorphous SiO₂, with strained, exposed Si and 1.4 free OH per nm², changing the ligands", "Adsorption of MoOCl4 on amorphous SiO₂, changing how the surface is ended"], "definition": "The energy of the slab with one adsorbate, less those of the relaxed clean slab and the free adsorbate, so that a negative one means binding. It has no zero-point, thermal or spin–orbit term.", "method": "Plane-wave PAW DFT, with a dipole correction and Gaussian smearing of 0.01 eV, extrapolated to none. r²SCAN+rVV10 relaxed the slabs at a cutoff of 570 eV with the Γ point. rev-vdW-DF2, RPBE-D3, HSE06-D3 and ωB97M-V are self-consistent single points on those structures, at 510 eV (570 for ωB97M-V). D3 is the dftd3 library's, with zero damping for RPBE and Becke–Johnson damping for HSE06. The free adsorbate is in a box, at Γ. The DFT code's cutoffs are the middle of a smooth edge, and its single points have its search for lower electronic states. The slab's runs have no spin, and that with the adsorbate was tested for a magnetic state.", "slab": "The slab was cut from a glass that the learned potential PET-MAD-S 1.6 quenched from the melt, and that r²SCAN+rVV10 relaxed to zero stress. Its lower part is held, and the cut bonds there are capped with H or OH. That potential chose which silanols to condense, and annealed the top, and r²SCAN+rVV10 then chose among several forms. Its cell has 58 O, 29 Si and 8 H, and one adsorbate on one side, which is 0.69 per nm².", "search": "The learned potential PET-MAD with D3 and another learned potential proposed poses from 208 starts and 48 further moves. DFT took a few steps in 13 trials, and went on to relax 5. The search was for the whole molecule, and didn't look for its reactions, whose products may lie much lower. Starts were put in contact, so a barrier may lie between the gas and a structure here.", "known_errors": "Against 14 measured energies of small molecules on hydroxylated silica, r²SCAN+rVV10 failed our check. It missed them by 0.51 eV on average (95% of their mean), mostly binding too strongly, and changes between like cases by 0.30 eV (326%). The other methods' errors in the energies were 83% in rev-vdW-DF2, 78% in RPBE-D3, 101% in HSE06-D3 and 93% in ωB97M-V. All but one of those cases set a powder against the best site of a small patch of glass, which has deep hollows and strained Si. They leave out additions across a Si–O bond, by a rule made after the first results. On quartz, the one crystal, r²SCAN+rVV10's error was 5%. None of those adsorbates had Cl or Mo. In 76 adsorptions of molecules on silicon and, less often, its oxide and nitride, mostly weak ones, the mean differences from our values corrected to CCSD(T) were 8% (0.05 eV) for r²SCAN+rVV10, 10% for rev-vdW-DF2, 12% for ωB97M-V, 15% for RPBE-D3 and 17% for HSE06-D3. In 70 random cases, two searches that were at least as thorough as this one differed by over 0.05 eV in five (by up to 1.2 eV, or about 50%), and in a sixth only one of them found a minimum with the molecule whole. So a lower structure is missed in a few per cent or more. In 25 cases, 1.3 to 2 times the area moved the energy by 0.02 eV on average (1%), and 0.19 at most. In 27 cases on nine crystalline faces, a slab half as thick again moved it by 0.01 eV on average (1%) and 0.08 at most, but on rutile TiO₂(110) the thickness moved it by up to 0.3 eV (12%). ", "notes": ["This is one patch of 1.5 nm² of one glass, whose sites differ from each other and from other patches'. It has strained small rings, and hollows about 5 Å deep. Its two silanols are a vicinal pair, with no hydrogen bond. One top Si is strongly flattened, and may be unusually reactive.", "The energies here count from a higher, metastable form."], "lower_product_from_another_start": {"about": "So in r²SCAN+rVV10 the whole adsorbate is at best metastable. The barrier to this wasn't calculated and may be high, and other products may lie lower.", "binding": "Its Mo is bonded to 1 O of the surface; its O is bonded to 1 Si of the surface. It has gone into one of the slab's bonds. Within the slab 1 Si–O bond opened."}, "in_r²SCAN+rVV10": {"geometry": {"about": "A bond here is a distance within 0.4 Å of the sum of two covalent radii, or 0.3 Å with H.", "binding": "Its Mo is bonded to 1 O of the surface; 1 of its Cl is bonded to 1 Si of the surface. It accepts 1 hydrogen bond.", "bonds_to_the_surface": {"adsorbate Mo (which had bonds to 4 Cl and 1 O) to surface O (which had bonds to 2 Si)": {"ang": [2.25], "bond_index_ICOBI": [0.29]}, "adsorbate Cl (which had bonds to 1 Mo) to surface Si (which had bonds to 4 O)": {"ang": [2.24], "bond_index_ICOBI": [0.56]}}, "hydrogen_bonds_ang": [{"surface O–H···Cl": 2.41}], "height_of_its_lowest_Cl_over_the_outermost_O_ang": 0.7, "its_most_changed_bonds_free_and_adsorbed_ang": {"Mo–Cl": [[2.289, 2.514], [2.289, 2.244], [2.289, 2.296], [2.289, 2.294]], "Mo–O": [[1.651, 1.657]]}, "largest_move_in_the_slab_but_for_H_ang": {"O": 0.29}, "shortest_distance_to_its_periodic_images_ang": 8.85}, "parts_of_the_energy_eV": {"straining_the_slab": 1.3, "straining_the_adsorbate": 0.67, "joining_the_two_in_those_shapes": -2.85}, "rVV10's_term_within_the_whole_eV": -0.4, "bader_charges_e": {"net_on_the_adsorbate's_atoms": -0.04, "at_its_closest_bonds_before_and_after": {"adsorbate Mo (which had bonds to 4 Cl and 1 O)": [2.39, 2.45], "surface O (which had bonds to 2 Si)": [-1.66, -1.58], "adsorbate Cl (which had bonds to 1 Mo)": [-0.44, -0.63], "surface Si (which had bonds to 4 O)": [3.31, 3.29]}}, "dipole_of_the_free_adsorbate_debye": 0.21, "shift_of_the_vacuum_level_on_adsorption_eV": -0.31, "vibrations": {"about": "Harmonic and unscaled. The slab is fixed but for atoms bonded to the adsorbate (unless 6.5 or more times as heavy as their partner), so some modes are partly the slab's. The zero-point change is with all of it fixed. The adsorbed list has only modes with over 12% of their kinetic energy on the adsorbate, so it may lack the Mo–O and Si–Cl stretching against the surface, in which mostly the slab's lighter atom moves. Modes against the surface are rough, and those under 100 cm⁻¹ aren't listed.", "free_per_cm": [1054, 408, 406, 394, 307, 260, 259, 224, 175, 158, 157], "adsorbed_per_cm": [1033, 449, 419, 402, 387, 350, 278, 278, 256, 236, 186, 163, 153, 124, 101], "change_of_zero_point_energy_on_adsorption_eV": 0.03}, "other_relaxed_structures": [{"binding": "Its Mo is bonded to 1 O of the surface.", "closest_bonds": ["adsorbate Mo (which had bonds to 4 Cl and 1 O) to surface O (which had bonds to 1 H and 1 Si), 2.44 Å"], "energy_from_the_same_zero_eV": -0.82}, {"binding": "No atom of it is within bonding distance of the surface, and it has no ordinary hydrogen bond.", "energy_from_the_same_zero_eV": -0.76}], "structure": {"about": "In Å, from the slab's nearest atom, with z along the outward normal.", "cell_ang": [[12.048, 0.0, 0.0], [-0.184, 12.041, 0.0], [0.0, 0.0, 31.0]], "adsorbate": ["Mo -0.60 1.23 3.19", "O 0.01 0.75 4.65", "Cl 0.99 2.85 2.87", "Cl -2.25 2.68 3.66", "Cl 0.99 -0.31 1.98", "Cl -2.06 -0.53 3.01"], "nearest_atoms_of_the_slab": ["Si 0.00 0.00 0.00", "O -0.80 1.43 0.96", "H 2.52 4.02 1.41", "O 0.97 -1.27 -0.55", "O -1.52 -0.71 -0.02", "O -1.71 3.83 0.81", "O 2.81 4.93 1.40", "O 0.70 1.18 -0.94", "O -3.27 1.19 0.46", "Si -3.16 -0.35 -0.13", "Si -2.04 2.31 0.28", "O -4.38 -1.30 0.46", "O 0.37 5.71 0.68"]}}, "orbital_levels_from_the_vacuum_eV": {"about": "A thin slab's edges differ from a thick crystal's, and may be those of either face. An empty level within 1.2 eV of the vacuum is left out.", "r²SCAN+rVV10": {"clean_slab_over_the_whole_zone": {"highest_filled": -8.0, "lowest_empty": -2.19}, "free_adsorbate": {"highest_filled": -7.88, "lowest_empty": -6.22}, "with_the_adsorbate_on_the_mesh": {"highest_filled": -7.86, "lowest_empty": -6.45, "shares_of_those_on_the_adsorbate": [0.0, 0.98]}}, "HSE06": {"clean_slab_over_the_whole_zone": {"highest_filled": -8.93, "lowest_empty": -2.01}, "free_adsorbate": {"highest_filled": -8.49, "lowest_empty": -6.0}, "with_the_adsorbate_on_the_mesh": {"highest_filled": -8.75, "lowest_empty": -6.23, "shares_of_those_on_the_adsorbate": [0.01, 0.99]}}}, "runs_below": "They are those on the slab with its adsorbate, and any that ran out of memory. The references' had like inputs, and are left out with their warnings. The first steps were stopped after six on purpose, which the DFT code can call a failure.", "run_times": ["relaxations with a learned potential, and not DFT (101 atoms): 10 s on one shared H100.", "search for poses with the learned potential PET-MAD-S 1.6.0 and D3 (101 atoms): 1,155 s on 16 vCPUs (AMD EPYC).", "r²SCAN+rVV10 first steps from several poses in the DFT code, 4 runs (101 atoms): 198 to 621 s each on 8 vCPUs (Intel Xeon).", "r²SCAN+rVV10 relaxation, 5 runs (101 atoms): 26 to 290 s each on 8 vCPUs (AMD EPYC, Intel Xeon).", "r²SCAN+rVV10 forces at displaced structures, for vibrations, in the DFT code (101 atoms): 2,037 s on 8 vCPUs (Intel Xeon).", "r²SCAN+rVV10 single point, 5 runs (101 atoms): 123 to 390 s each on 8 vCPUs (AMD EPYC, Intel Xeon).", "rev-vdW-DF2 and RPBE single points, 2 runs (101 atoms): 37 to 82 s each on 8 vCPUs (AMD EPYC, Intel Xeon).", "HSE06 single point, 2 runs (101 atoms): 253 to 885 s each on 8 vCPUs (AMD EPYC, Intel Xeon).", "run in the DFT code that needed more memory, 2 runs: 782 to 1,688 s each on 8 vCPUs (Intel Xeon).", "ωB97M-V single point, 2 runs (101 atoms): 353 to 1,201 s each on 16 vCPUs (AMD EPYC, Intel Xeon)."]}